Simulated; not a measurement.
{"formula": "ZrNiRhAu", "space_group": "Pmmm", "property": "Mössbauer parameters", "of": {"nucleus": "197Au"}, "method": {"name": "r²SCAN", "program": "dft", "known_error": "Those of linear gold(I) were 11 to 38% too small, and those of square-planar gold(III) up to 1.9 mm/s off, most of all where the measured one is near zero."}, "notes": ["Spin–orbit coupling is left out, which can move the gradients at and beside Au. In our tests it moved some heavy elements' by next to nothing, and Bi's in Bi₂Se₃ by over half.", "The line was fitted to shifts from −1.47 to +2.45 mm/s, so one outside that range may be further off."], "structure": {"cell": {"a": 3.732, "b": 3.929, "c": 4.172}, "sites": [["Zr", "1a", 0, 0, 0], ["Ni", "1d", 0.5, 0, 0.5], ["Rh", "1f", 0.5, 0.5, 0], ["Au", "1g", 0, 0.5, 0.5]], "relaxed_in": "r²SCAN", "starting_structure": "a calculated one from the Alexandria database"}, "values": {"sites": {"Au": {"isomer_shift_mm_per_s": null, "quadrupole_splitting_mm_per_s": 1.07, "Vzz_1e21_V_per_m2": 9.93, "asymmetry": 0.3, "Vzz_axis": "along b"}}}, "ground_state": {"method": "r²SCAN", "program": "dft", "energy_above_hull_meV_per_atom": 21, "magnetic_order": "none"}, "notes_on_the_results": {"notes": ["The parameters are for atoms at rest. Velocities are for the γ ray of 77.3 keV. The splitting has the sign of eQVzz, for the ground level's tabulated quadrupole moment Q of +547 mb (Stone, IAEA, INDC(NDS)-0833, 2021).", "At Au the isomer shift comes out as +3.77 mm/s.", "By Löwdin's projections in the DFT code, Au's d orbitals hold 9.54 electrons, and dxy + dx²−y² − (dxz + dyz)/2 − dz² is +0.02, with z along the axis of Vzz. These counts move charge from anions to cations, so they compare only between sites with like neighbours, and to about 0.03 electron. A positive imbalance makes Vzz more positive, but uneven p orbitals, which aren't counted, often outweigh it.", "The isomer shift is against a source in Pt, from the density at the nucleus by a straight line that is fitted to the measured shifts of 12 sites. It misses those by nearly a fifth of their range, so the shift isn't given as a value."]}, "run_times": {"this_property": ["r²SCAN single point with electric field gradients (4 atoms, 15,960 k-points): 4.7 min on 4 vCPUs (Intel Xeon).", "r²SCAN single point with electric field gradients on a coarser k-mesh as a check (4 atoms, 6,240 k-points): 40 s on 4 vCPUs (Intel Xeon).", "r²SCAN single point (4 atoms, 3,432 k-points): 51 s on 4 vCPUs (AMD EPYC).", "Together these used 25 vCPU-minutes."]}}